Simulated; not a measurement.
{"formula": "Ti3Pd4Au2", "space_group": "P-1", "property": "orbital make-up of the electronic states", "method": {"name": "r²SCAN, with Löwdin's projections of the states", "program": "our DFT code", "known_error": "In our tests on 61 crystals, our DFT code and VASP agreed within 0.05 eV on a centre and 1 point on a share nine times in ten, but another choice of orbitals often changes a share by 10 to 60% of itself, and typically moves a centre by 0.1 eV, or by 0.3 for an early metal's d and 0.7 for a metal's p."}, "notes": ["Our DFT code projects the states on free atoms' orbitals, made orthogonal by Löwdin's method, and our own script averages over energy, so counts and shares are approximate.", "A shell's centre is the mean energy of the middle 80% of its filled states, over all its element's atoms, and its marks are the means around their 10% and 90% points. Its count includes its share of the bonds, so a formally empty shell has one too.", "Energies are from the Fermi level, and states are counted down to −12 eV, or −17 for Ti 3d. A shell may have gaps between its marks, so its centre is a mean and needn't be a level. Weight in a distant band can pull a mark far out, and the centre too.", "Densities of states are of both spins, and are converged to about 5%, except beside narrow peaks and in dips. Those at the Fermi level are averaged over about 0.1 eV, so beside a steep edge they take in its tail.", "The rest of the states lies in shells that aren't named, such as most elements' outer s, or in no orbital, as between the atoms. Most metals' empty p shells aren't projected on, so their neighbours' counts and shares take in part of that weight.", "These states are calculated without spin–orbit coupling, which would split Au 5d."], "caution": "The crystal's structure or ground state is in some doubt; see the notes after the results.", "values": {"filled_shells": {"Ti 3d": {"electrons_per_atom": 2.8, "centre_eV": -2.2, "lower_mark_eV": -5.5, "upper_mark_eV": -0.3}, "Pd 4d": {"electrons_per_atom": 9.3, "centre_eV": -3.53, "lower_mark_eV": -5.4, "upper_mark_eV": -1.9}, "Au 5d": {"electrons_per_atom": 9.6, "centre_eV": -5.39, "lower_mark_eV": -6.5, "upper_mark_eV": -3.1}}, "states_at_the_fermi_level_per_eV_per_atom": 0.52, "mean_states_per_eV_per_atom_in_ranges_from_the_fermi_level": {"−1.5 to 0 eV": 0.54, "−0.3 to 0 eV": 0.52, "0 to 0.3 eV": 0.63, "0 to 1.5 eV": 1.11}, "shares_at_the_fermi_level_percent": {"Ti 3d": 67, "Pd 4d": 11, "Au 5d": 3, "the rest": 19}, "states_at_the_fermi_level_per_eV_per_atom_of_its_element": {"Ti 3d": 1.06, "Pd 4d": 0.13, "Au 5d": 0.075}}, "structure": {"cell": {"a": 4.826, "b": 7.64, "c": 8.166, "alpha": 71.98, "beta": 83.33, "gamma": 79.77}, "sites": [["Ti", "2i", 0.071, 0.2073, 0.4499], ["Ti", "2i", 0.2792, 0.1378, 0.8721], ["Ti", "2i", 0.3965, 0.5404, 0.779], ["Pd", "2i", 0.056, 0.5731, 0.3296], ["Pd", "2i", 0.1757, 0.3579, 0.1042], ["Pd", "2i", 0.3921, 0.9116, 0.6594], ["Pd", "2i", 0.4979, 0.3132, 0.5588], ["Au", "2i", 0.1617, 0.9779, 0.2306], ["Au", "2i", 0.2724, 0.7519, 0.0069]], "relaxed_in": "r²SCAN", "starting_structure": "a calculated one from the Alexandria database"}, "ground_state": {"method": "r²SCAN", "program": "our DFT code", "energy_above_hull_meV_per_atom": 58, "magnetic_order": "antiferromagnetic", "kind_of_order_is_decided_in_this_method": false}, "notes_on_the_results": {"notes": ["Within 1.5 eV of the Fermi level the density of states, per eV and atom and averaged over about 0.1 eV, is highest (1.66) at +1.35 eV. Within 1.5 eV of the Fermi level it is lowest (0.50) at −0.10 eV.", "The remaining notes are on the crystal's structure and ground state.", "The magnetic order is undecided, since the lowest states are too close to rank with confidence. DFT often gives a metal weak moments that the real one lacks, so this one's may not be real."]}, "run_times": {"this_property": ["Our DFT code, r²SCAN single point with density of states (36 atoms, 120 k-points, 630-point k-mesh for the density of states, spin-polarised): 22 min on 16 vCPUs (Intel Xeon)."]}}